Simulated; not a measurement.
{"formula": "BaMg2Sn2O7", "space_group": "I4/mmm", "property": "spin–orbit splittings at the band edges", "method": {"name": "r²SCAN with spin–orbit coupling", "program": "dft", "known_error": "In our tests on 11 semiconductors with no atom heavier than tellurium, r²SCAN's split-off energies were typically 5% under the measured ones (in Carrier and Wei, arXiv:cond-mat/0403409), while its gaps are usually too narrow, and its spin splittings have had only one test against measurement (Sakano et al., arXiv:1205.3005)."}, "notes": ["The bands, and so the gap, were made self-consistent with spin–orbit coupling, with no atom moved.", "The crystal has an inversion, which with time reversal keeps every level twofold, so no band's spins are split.", "Coordinates of k are in the reciprocal axes of the conventional cell.", "The remaining notes are on the crystal's structure and ground state.", "The gap of an oxide of Zn, Cd, In or tetravalent Sn in r²SCAN is often half the real one."], "values": {"r²SCAN_gap_without_the_coupling_eV": 2.21, "r²SCAN_gap_with_the_coupling_eV": 2.21, "valence_top_at": "near k = (0.5, 0.5, 0.08)", "conduction_bottom_at": "Γ", "valence_spin_splitting_meV": 0, "valence_spin_splitting_coefficient_α_eV_Å": 0, "conduction_spin_splitting_meV": 0, "conduction_spin_splitting_coefficient_α_eV_Å": 0}, "structure": {"cell": {"a": 4.144, "c": 17.229}, "sites": [["Ba", "2a", 0, 0, 0], ["Mg", "4d", 0, 0.5, 0.25], ["Sn", "4e", 0, 0, 0.3826], ["O", "2b", 0, 0, 0.5], ["O", "4e", 0, 0, 0.2639], ["O", "8g", 0, 0.5, 0.1228]], "relaxed_in": "r²SCAN", "starting_structure": "a calculated one from the Alexandria database"}, "ground_state": {"method": "r²SCAN", "program": "dft", "energy_above_hull_meV_per_atom": 44, "magnetic_order": "none"}, "notes_on_the_results": {"notes": ["Without the coupling, neither edge is a threefold level that lies clear of the other bands, so no split-off energy is given."]}, "run_times": {"this_property": ["r²SCAN+SOC single point with band energies (12 atoms, 64 k-points, with a search for the band edges over many further k-points): 10 s on 16 vCPUs (AMD EPYC)."]}}